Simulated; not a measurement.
{"formula": "KTl2In3Cl6", "space_group": "C2/m", "property": "orbital make-up of the electronic states", "method": {"name": "r²SCAN+rVV10, with Löwdin's projections of the states", "program": "our DFT code", "known_error": "In our tests on 61 crystals, our DFT code and VASP agreed within 0.05 eV on a centre and 1 point on a share nine times in ten, but another choice of orbitals often changes a share by 10 to 60% of itself, and typically moves a centre by 0.1 eV, or by 0.3 for an early metal's d and 0.7 for a metal's p."}, "notes": ["Our DFT code projects the states on free atoms' orbitals, made orthogonal by Löwdin's method, and our own script averages over energy, so counts and shares are approximate.", "A shell's centre is the mean energy of the middle 80% of its filled states, over all its element's atoms, and its marks are the means around their 10% and 90% points. Its count includes its share of the bonds, so a formally empty shell has one too.", "Energies are from the valence-band top, and states are counted down to −17 eV. A shell may have gaps between its marks, so its centre is a mean and needn't be a level. Weight in a distant band can pull a mark far out, and the centre too.", "The shares of the highest filled and the lowest empty state are means over any states that are degenerate with them. Those within 0.3 eV can differ, since a flatter band nearby can outweigh that state.", "The rest of the states lies in shells that aren't named, such as most elements' outer s, or in no orbital, as between the atoms. Most metals' empty p shells aren't projected on, so their neighbours' counts and shares take in part of that weight.", "These states are calculated without spin–orbit coupling, which would split In 5p and Tl 6p.", "The remaining notes are on the crystal's structure and ground state.", "Without spin–orbit coupling, the gap in r²SCAN+rVV10 of a halide of Tl or Pb is typically about 10% too narrow.", "With spin–orbit coupling a gap in r²SCAN+rVV10 is usually too narrow, so it needn't be nearer the real one than the gap without."], "structure": {"cell": {"a": 7.784, "b": 13.283, "c": 7.741, "beta": 108.87}, "sites": [["K", "2a", 0, 0, 0], ["Tl", "4g", 0, 0.3348, 0], ["In", "2d", 0, 0.5, 0.5], ["In", "4h", 0, 0.1687, 0.5], ["Cl", "4i", 0.2326, 0, 0.7386], ["Cl", "8j", 0.2399, 0.1617, 0.2409]], "relaxed_in": "r²SCAN+rVV10", "starting_structure": "a calculated one from the Alexandria database"}, "values": {"filled_shells": {"K 3p": {"electrons_per_atom": 6.0, "centre_eV": -12.74, "lower_mark_eV": -12.8, "upper_mark_eV": -12.7}, "Tl 6s": {"electrons_per_atom": 1.9, "centre_eV": -4.06, "lower_mark_eV": -5.3, "upper_mark_eV": -1.3}, "Tl 6p": {"electrons_per_atom": 0.8, "centre_eV": null, "lower_mark_eV": null, "upper_mark_eV": -1.4}, "In 5s": {"electrons_per_atom": 1.9, "centre_eV": -2.27, "lower_mark_eV": -4.5, "upper_mark_eV": -0.3}, "In 5p": {"electrons_per_atom": 0.8, "centre_eV": null, "lower_mark_eV": null, "upper_mark_eV": -2.2}, "Cl 3p": {"electrons_per_atom": 5.5, "centre_eV": -2.77, "lower_mark_eV": -4.2, "upper_mark_eV": -1.3}}, "shares_within_0.3_eV_of_the_valence_band_top_percent": {"Cl 3p": 46, "In 5s": 42, "Tl 6s": 7, "Tl 6p": 1, "In 5p": 1, "the rest": 2}, "shares_within_0.3_eV_of_the_conduction_band_bottom_percent": {"In 5p": 47, "Tl 6p": 35, "Cl 3p": 4, "In 5s": 1, "the rest": 13}, "shares_of_the_highest_filled_state_percent": {"Cl 3p": 47, "In 5s": 40, "Tl 6s": 10, "In 5p": 1, "the rest": 1}, "shares_of_the_lowest_empty_state_percent": {"In 5p": 48, "Tl 6p": 36, "Cl 3p": 2, "the rest": 14}}, "ground_state": {"method": "r²SCAN+rVV10", "program": "our DFT code", "energy_above_hull_meV_per_atom": 85, "magnetic_order": "none"}, "notes_on_the_results": {"notes": ["Part of Tl 6p lies far down, among the s bands, which pull its lower mark down to −15.0 eV, and can pull its centre too, which comes out at −5.03 eV, so neither is given as a value.", "Part of In 5p lies far down, among the s bands, which pull its lower mark down to −15.0 eV, and can pull its centre too, which comes out at −4.93 eV, so neither is given as a value.", "The highest energy at which K 3p holds most of the states is −12.71 eV, and the next band begins 2.10 eV above that."]}, "run_times": {"this_property": ["Our DFT code, r²SCAN+rVV10 single point with density of states (12 atoms, 4×4×4 k-mesh, 648-point k-mesh for the density of states): 52 s on 16 vCPUs (Intel Xeon)."]}}